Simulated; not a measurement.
{"formula": "CoAl", "space_group": "Pm-3m", "property": "the elastic constants, and the bulk, shear and Young's moduli", "method": {"name": "small strains, starting from the crystal as relaxed in revPBE", "program": "our DFT code", "run_in": "revPBE", "as_run": ["Our DFT code strained the relaxed crystal, in revPBE."], "in_general": "The cell is strained slightly along each independent direction, its atoms are relaxed, and the elastic constants are read from the stresses, in the ground state's own method and magnetic order. The moduli are Hill's means for a dense polycrystal at 0 K. They say how a perfect crystal gives at first, and nothing of when it yields or breaks. Our DFT code, VASP or ABINIT gives the forces and stresses, and our own scripts fit the constants to them. Outside our DFT code they also relax the atoms, and they correct VASP's stress for its cutoff."}, "notes": ["Our DFT code strained the relaxed crystal, in revPBE."], "values": {"bulk_modulus_in_GPa": 173, "shear_modulus_in_GPa": 115, "Young's_modulus_in_GPa": 282}, "structure": {"cell": {"a": 2.868}, "sites": [["Co", "1a", 0, 0, 0], ["Al", "1b", 0.5, 0.5, 0.5]], "relaxed_in": "revPBE", "starting_structure": "a calculated one from the Open Quantum Materials Database"}, "notes_on_the_results": {"notes": ["Elastic constants in GPa (atoms relaxed under strains of about 2%): C₁₁ = 290, C₁₂ = 114, C₄₄ = 137.", "A polycrystal, by Hill's mean: bulk modulus 173 GPa, shear modulus 115 GPa, Young's modulus 282 GPa, Poisson's ratio 0.23."]}, "run_times": {"this_calculation": ["Our DFT code, revPBE relaxation in a fixed cell for the elastic constants, 2 runs (2 atoms, 28×28×28 k-mesh, 1 step): 5 to 13 s each on 16 vCPUs (Intel Xeon)."]}}